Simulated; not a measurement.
{"formula": "Sr17Ta10S42", "space_group": "P1", "property": "orbital make-up of the electronic states", "method": {"name": "r²SCAN+rVV10, with Löwdin's projections of the states", "program": "our DFT code", "known_error": "In our tests on 61 crystals, our DFT code and VASP agreed within 0.05 eV on a centre and 1 point on a share nine times in ten, but another choice of orbitals often changes a share by 10 to 60% of itself, and typically moves a centre by 0.1 eV, or by 0.3 for an early metal's d and 0.7 for a metal's p."}, "notes": ["Our DFT code projects the states on free atoms' orbitals, made orthogonal by Löwdin's method, and our own script averages over energy, so counts and shares are approximate.", "A shell's centre is the mean energy of the middle 80% of its filled states, over all its element's atoms, and its marks are the means around their 10% and 90% points. Its count includes its share of the bonds, so a formally empty shell has one too.", "Energies are from the valence-band top, and states are counted down to −17 eV. A shell may have gaps between its marks, so its centre is a mean and needn't be a level. Weight in a distant band can pull a mark far out, and the centre too.", "The shares of the highest filled and the lowest empty state are means over any states that are degenerate with them. Those within 0.3 eV can differ, since a flatter band nearby can outweigh that state.", "The rest of the states lies in shells that aren't named, such as most elements' outer s, or in no orbital, as between the atoms. Most metals' empty p shells aren't projected on, so their neighbours' counts and shares take in part of that weight.", "The empty d shell of Sr is projected on for the shares, and not for the counts.", "The d shell of Sr is wide enough to take in part of the neighbours' states, so its weight in the filled states can be too high.", "These states are calculated without spin–orbit coupling, which would split Ta 5d.", "The remaining notes are on the crystal's structure and ground state.", "The gap in r²SCAN+rVV10 is typically 20 to 30% too narrow, by our tests."], "caution": "The crystal's structure or ground state is in some doubt; see the notes after the results.", "structure": {"cell": {"a": 12.161, "b": 12.186, "c": 12.195, "alpha": 96.4, "beta": 95.9, "gamma": 96.54}, "sites": [["Sr", "1a", 0, 0, 0], ["Sr", "1a", 0.0065, 0.8669, 0.633], ["Sr", "1a", 0.2073, 0.9727, 0.3566], ["Sr", "1a", 0.2239, 0.632, 0.1481], ["Sr", "1a", 0.241, 0.4985, 0.773], ["Sr", "1a", 0.3277, 0.3421, 0.3439], ["Sr", "1a", 0.347, 0.2158, 0.9858], ["Sr", "1a", 0.3711, 0.863, 0.7769], ["Sr", "1a", 0.5412, 0.3142, 0.6705], ["Sr", "1a", 0.5677, 0.9628, 0.4809], ["Sr", "1a", 0.5809, 0.8436, 0.1211], ["Sr", "1a", 0.6706, 0.5312, 0.304], ["Sr", "1a", 0.6837, 0.6832, 0.6855], ["Sr", "1a", 0.7074, 0.2026, 0.1061], ["Sr", "1a", 0.8679, 0.6361, 0.0129], ["Sr", "1a", 0.9017, 0.168, 0.4455], ["Sr", "1a", 0.9135, 0.317, 0.8233], ["Ta", "1a", 0.0134, 0.3093, 0.1262], ["Ta", "1a", 0.1796, 0.1459, 0.6261], ["Ta", "1a", 0.295, 0.9278, 0.0701], ["Ta", "1a", 0.345, 0.6438, 0.4535], ["Ta", "1a", 0.4828, 0.1177, 0.26], ["Ta", "1a", 0.5145, 0.4853, 0.9497], ["Ta", "1a", 0.6781, 0.9868, 0.7848], ["Ta", "1a", 0.8087, 0.4335, 0.5593], ["Ta", "1a", 0.8488, 0.8089, 0.286], ["Ta", "1a", 0.9858, 0.6147, 0.7539], ["S", "1a", 0.0079, 0.431, 0.6458], ["S", "1a", 0.01, 0.1197, 0.687], ["S", "1a", 0.0658, 0.5515, 0.9206], ["S", "1a", 0.0962, 0.2444, 0.9768], ["S", "1a", 0.1298, 0.8494, 0.1283], ["S", "1a", 0.1296, 0.4319, 0.2478], ["S", "1a", 0.154, 0.7056, 0.7126], ["S", "1a", 0.1529, 0.2035, 0.456], ["S", "1a", 0.1972, 0.7249, 0.3917], ["S", "1a", 0.2191, 0.9887, 0.9075], ["S", "1a", 0.2393, 0.9754, 0.6028], ["S", "1a", 0.2762, 0.1185, 0.1863], ["S", "1a", 0.295, 0.4924, 0.5378], ["S", "1a", 0.3063, 0.2669, 0.7442], ["S", "1a", 0.3431, 0.4621, 0.0084], ["S", "1a", 0.3548, 0.7642, 0.994], ["S", "1a", 0.4092, 0.9102, 0.2616], ["S", "1a", 0.4226, 0.5792, 0.2996], ["S", "1a", 0.4446, 0.1594, 0.4433], ["S", "1a", 0.47, 0.7657, 0.5759], ["S", "1a", 0.4875, 0.0432, 0.0505], ["S", "1a", 0.4906, 0.5483, 0.7823], ["S", "1a", 0.5217, 0.3008, 0.215], ["S", "1a", 0.5273, 0.0637, 0.7188], ["S", "1a", 0.5754, 0.3156, 0.9233], ["S", "1a", 0.6129, 0.8395, 0.8682], ["S", "1a", 0.6229, 0.4768, 0.5247], ["S", "1a", 0.6342, 0.6052, 0.0752], ["S", "1a", 0.6667, 0.0751, 0.2971], ["S", "1a", 0.6783, 0.7819, 0.3482], ["S", "1a", 0.7608, 0.9228, 0.6354], ["S", "1a", 0.7581, 0.2525, 0.6109], ["S", "1a", 0.794, 0.5087, 0.7843], ["S", "1a", 0.8024, 0.1068, 0.906], ["S", "1a", 0.8263, 0.8683, 0.1149], ["S", "1a", 0.8365, 0.3827, 0.3802], ["S", "1a", 0.8638, 0.3921, 0.063], ["S", "1a", 0.8802, 0.6376, 0.5688], ["S", "1a", 0.9097, 0.6426, 0.2624], ["S", "1a", 0.9212, 0.7811, 0.837], ["S", "1a", 0.9449, 0.1553, 0.1999], ["S", "1a", 0.9681, 0.936, 0.4072]], "relaxed_in": "r²SCAN+rVV10", "starting_structure": "a calculated one from the Materials Project"}, "values": {"filled_shells": {"Ta 5d": {"electrons_per_atom": 3.6, "centre_eV": null, "lower_mark_eV": null, "upper_mark_eV": -1.7}, "S 3p": {"electrons_per_atom": 4.9, "centre_eV": -1.94, "lower_mark_eV": -3.5, "upper_mark_eV": -0.5}}, "shares_within_0.3_eV_of_the_valence_band_top_percent": {"S 3p": 92, "Sr 4d": 4, "Ta 5d": 2, "the rest": 2}, "shares_within_0.3_eV_of_the_conduction_band_bottom_percent": {"Ta 5d": 60, "S 3p": 22, "Sr 4d": 11, "the rest": 7}, "shares_of_the_highest_filled_state_percent": {"S 3p": 93, "Sr 4d": 4, "Ta 5d": 1, "the rest": 2}, "shares_of_the_lowest_empty_state_percent": {"Ta 5d": 64, "S 3p": 19, "Sr 4d": 10, "the rest": 7}}, "ground_state": {"method": "r²SCAN+rVV10", "program": "our DFT code", "energy_above_hull_meV_per_atom": 6, "magnetic_order": "none"}, "notes_on_the_results": {"notes": ["Part of Ta 5d lies far down, among the s bands, which pull its lower mark down to −9.3 eV, and can pull its centre too, which comes out at −3.14 eV, so neither is given as a value.", "The remaining notes are on the crystal's structure and ground state.", "The crystal lies 6 meV per atom above another structure of this formula, one from the Materials Project in space group P1 too but with its atoms arranged differently."]}, "run_times": {"this_property": ["Our DFT code, r²SCAN+rVV10 single point with density of states, 2 runs (69 atoms, 3×3×3 k-mesh, 5×5×5 k-mesh for the density of states): 37 to 63 min each on 16 vCPUs (Intel Xeon).", "Of these, the runs added for the analysis of the shells (methods run: r²SCAN+rVV10) used 17 vCPU-hours.", "Of these, the runs added for the analysis of the band edges (methods run: r²SCAN+rVV10) used 9.9 vCPU-hours.", "A calculation may also rest on runs that weren't added for it."]}}